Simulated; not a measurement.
{"fragment": "CH3NC(CH2)NCH3", "formula": "C4H8N2", "covered_by": "Cl*, 6 in the cell, or 5.4 a nm²", "face": "CoSi₂(111)", "about": "Part of a network of reactions for the thermal atomic layer deposition of CoSi2 on itself. The slab was cut from the crystal at rev-vdW-DF2's lattice (a = 5.349 Å), and is 10.7 Å thick, with its lowest 50% of atoms held and Si outermost. In rev-vdW-DF2 it had the lowest surface energy of 18 endings of 9 low-index faces that aren't polar, each in its smallest cell, at chemical potentials midway between those of the film's equilibria with its two neighbouring solids. In rev-vdW-DF2's tests of this slab with Cl, CO and an adatom, a finer k-mesh than the energies' moved an energy of adsorption by up to 0.02 eV (1.6%), a wider cell (where the site was the same) by 0.01 eV (1.2%), and more held layers by 0.09 eV (7.5%), where the percentages are of those energies' mean size.", "method": "Plane-wave PAW DFT in our DFT code. rev-vdW-DF2 made the structures and vibrations, from starts that learned potentials proposed, and r²SCAN+rVV10, optB88-vdW and RPBE are single points on those structures. optB88-vdW is close kin to rev-vdW-DF2, so their agreement shows little. RPBE has no dispersion, so it binds large fragments too weakly, to the slab and to each other. A star marks what is adsorbed. Energies are electronic, with no zero-point energy unless they say so. PET-MAD ran with D3 dispersion. The slab is Co36Si72, with its lowest 54 atoms held, in a cell of 1.12 nm² by 27.5 Å, with a dipole correction. Its k-mesh is 2×2 shifted for structures and 3×3 shifted for energies, which are extrapolated from a Gaussian smearing of 0.2 eV. Each energy had a search for lower electronic states. rev-vdW-DF2's also tested for a magnet, and the other methods have spin only where it found one. In a bond or a structure the slab's atoms are marked (s) and the layer's (l), and z is from the slab's highest atom under the layer alone. Atoms count as bonded within 1.22 times the sum of their covalent radii plus 0.1 Å, and hollows of different stacking aren't told apart. Wavenumbers are with the slab held still, so by the reduced mass the stretch of a bond to one of its atoms is too low, by up to about half where that atom is much the lighter. The layer is held still too, so the stretch of a heavy atom's bond to one of its light atoms can be several times too low. The layer's copies are spectators, and whatever the equation names is added to them. Every structure has that same count, which stay whole on the slab but are arranged anew, and its energy is taken against the layer alone, as its own search arranged it, which needn't be the lowest way. What is added can squeeze the spectators into the rest of a small cell, which can cost more than on a wide face at this coverage. Only a metal atom that is added, bare or in a complex, may bond to spectators, and not if one of its ligands is their like. Any other bond to one counts as another species, and so as another step. Whether such a layer would form, or last at a process's temperature, isn't tested here.", "the_layer_alone_in_rev-vdW-DF2": {"copies_by_their_bonds": {"Cl to 1 Co and 1 Si": 3, "Cl to 1 Si": 3}}, "known_errors": ["Against 9 binding energies of H, O and small molecules on Ru, Rh and Ir, derived from measurements, the mean absolute error was 0.33 eV (29% of the mean size) in rev-vdW-DF2, 0.49 (43%) in r²SCAN+rVV10, 0.33 (29%) in optB88-vdW and 0.29 (25%) in RPBE. In rev-vdW-DF2, all of them were too strong. RPBE's error is mostly that of NH₃ and two alkanes, which it binds too weakly or not at all. In rev-vdW-DF2, 7 differences between them of over 0.2 eV (0.61 on average) were 25% off, and 100% had the right sign. So rev-vdW-DF2 missed our pass mark (0.2 eV and 25%, with differences under 50% off and 85% right in sign). Trends between faces are barely tested. No measured case had a halogen, a precursor or a large ligand, or was on Mo or a compound.", "That check is of clean faces. Among spectators only two values were checked, water's binding among O on Ru and CO's barrier to burning among O on Rh (with 0.44 of a layer, against the measured 0.5), and the mean absolute error was 0.18 eV (20% of the mean size) in rev-vdW-DF2, 0.33 (37%) in r²SCAN+rVV10, 0.18 (21%) in optB88-vdW and 0.27 (30%) in RPBE. These are too few for a pass.", "A lower arrangement may exist. A fragment that is no step's reactant has seldom had such a start.", "Of 161 random states and tops on covered faces, a search twice as long from another seed found one lower by over 0.1 eV for 29 (18%), by 1.12 eV at most, and only a higher one for 25. It found one for 1 of the 2 that had none.", "In 14 random cases with no spin in the narrower cells, VASP's r²SCAN+rVV10 gave the saddles' heights over their two ends within 0.008 eV of this program's on average (1.0% of their mean size), and 0.04 eV at worst."], "search": "The learned potential PET-MAD relaxed 65 starts, and then 32 changes to the lowest. Some were set aside, as it broke up (10 starts). Another learned potential relaxed the lowest again. DFT relaxed 3 of the proposed structures. The given state is from one that was taken from the path of a step.", "reaction": "4 CH4(g) + 2 NH3(g) → CH3NC(CH2)NCH3* + 7 H2(g)", "its_energy_eV": {"covered": {"rev-vdW-DF2": 2.82, "r²SCAN+rVV10": 3.28, "optB88-vdW": 2.71, "RPBE": 5.16, "range": "2.45 eV, 70% of their mean size (0.57 eV without RPBE)", "signs": "agree"}, "clean": {"rev-vdW-DF2": 3.6, "r²SCAN+rVV10": 4.01, "optB88-vdW": 3.5, "RPBE": 5.78}}, "rise_from_the_clean_face_eV": {"rev-vdW-DF2": -0.78, "r²SCAN+rVV10": -0.72, "optB88-vdW": -0.79, "RPBE": -0.62, "range": "0.17 eV, 23% of their mean size (0.07 eV without RPBE)", "signs": "agree"}, "in_rev-vdW-DF2": {"bonded": "C to 1 Si; C to 1 Co; N to 1 Si (×2)", "bonded_on_the_clean_face": "N to 1 Si; N to 1 Co and 1 Si", "bonds_to_the_slab_Å": {"C1–Si(s)": [1.89], "C4–Co(s)": [2.14], "N5–Si(s)": [1.72], "N10–Si(s)": [1.72]}, "own_bonds_Å": {"C1–C4": 1.55, "C4–N5": 1.46, "N5–C6": 1.46, "C4–N10": 1.46, "N10–C11": 1.46}, "bader_charge_e": -2.06, "bader_charges_e": {"C1": -0.66, "C4": 0.48, "N5": -1.41, "C6": 0.34, "N10": -1.41, "C11": 0.34}, "work_function_eV": {"the_layer_alone": 5.75, "with_it": 5.18}, "to_the_nearest_spectators_Å": ["H3–Cl(l) 2.88", "H2–Cl(l) 2.88", "H9–Cl(l) 2.98"], "structure_Å": "C1 0.00 0.00 1.64; H2 0.68 0.65 2.21; H3 -0.22 -0.91 2.21; C4 -1.27 0.73 1.15; N5 -2.51 0.01 1.44; C6 -2.92 -0.30 2.81; H7 -2.05 -0.65 3.40; H8 -3.37 0.57 3.30; H9 -3.66 -1.11 2.78; N10 -1.26 2.16 1.44; C11 -1.20 2.67 2.81; H12 -2.18 2.61 3.31; H13 -0.46 2.12 3.40; H14 -0.90 3.73 2.78; Si(s) 0.68 -0.39 -0.08; Co(s) -1.29 0.74 -0.99; Si(s) -3.18 -0.35 -0.09; Si(s) -1.28 2.93 -0.09; Cl(l) -1.23 -3.61 2.02; Cl(l) 2.51 2.87 2.02; Cl(l) -5.01 -3.66 2.02"}, "doubts": ["Some of these results are doubtful; see the notes after them."], "notes_on_the_results": {"doubts": ["CH3NC(CH2)NCH3*, with the layer, moves an atom of the slab by about 0.92 Å, so it doesn't simply lie on the face as that was cut."]}, "run_times": ["a search for a fragment's layers with the learned potential PET-MAD (126 atoms): 2,509 s on 16 vCPUs (AMD EPYC).", "anneals by molecular dynamics, and relaxations with a learned potential, and not DFT (114 atoms): 80 s on one shared H100.", "relaxations with a learned potential, and not DFT, 2 runs (114 to 128 atoms): 1 to 2 s each on one shared H100.", "rev-vdW-DF2 relaxation of a slab in our DFT code, 8 runs (114 to 128 atoms): 69 to 443 s each on 16 vCPUs (AMD EPYC, Intel Xeon).", "rev-vdW-DF2 single point on a slab in our DFT code, with a search for lower electronic states, 5 runs (114 to 128 atoms): 26 to 606 s each on 16 vCPUs (AMD EPYC, Intel Xeon).", "a search for a fragment's poses with the learned potential PET-MAD (122 atoms): 1,126 s on 16 vCPUs (AMD EPYC).", "a search for a fragment's poses among spectators with the learned potential PET-MAD (128 atoms): 1,333 s on 16 vCPUs (Intel Xeon).", "r²SCAN+rVV10 single point on a slab in our DFT code, with a search for lower electronic states, 3 runs (114 to 128 atoms): 199 to 450 s each on 16 vCPUs (AMD EPYC, Intel Xeon).", "optB88-vdW single point on a slab in our DFT code, with a search for lower electronic states, 3 runs (114 to 128 atoms): 69 to 148 s each on 16 vCPUs (AMD EPYC, Intel Xeon).", "RPBE single point on a slab in our DFT code, with a search for lower electronic states, 3 runs (114 to 128 atoms): 49 to 192 s each on 16 vCPUs (AMD EPYC, Intel Xeon).", "rev-vdW-DF2 force constants of an adsorbate by finite differences in our DFT code, 3 runs (128 atoms): 430 to 966 s each on 16 vCPUs (AMD EPYC, Intel Xeon)."]}